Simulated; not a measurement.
{"title": "AsH₃(g) → AsH₂* + H*, at the two atoms of one dimer (bare Si and bare Si) on Si(001)-2×1, with one Sb atom just under the site", "sort": "dissociative adsorption", "process": "epitaxy on Si from the vapour, or its doping, pretreatment or contamination", "equation": "AsH₃(g) → AsH₂* + H*", "surface": "Si(001)-2×1, with one Sb atom just under the site: rows of dimers, eight to a cell. It is clean. The site is the two atoms of one dimer (Si and Si), which are bare. In the equation, * marks a group on the surface.", "molecules": ["arsine"], "series": [{"series": "dissociative adsorption, as a guest atom changes (reaction: AsH₃(g) → AsH₂* + H*; crystal: Si; face: (001)-2×1; cover of the other sites: none; at the two atoms of one dimer (bare Si and bare Si))", "what_changes": "a guest atom", "here": "with one Sb atom just under the site"}, {"series": "dissociative adsorption, as the reaction changes (crystal: Si; face: (001)-2×1; cover of the other sites: none; a guest atom: with one Sb atom just under the site; at the two atoms of one dimer (bare Si and bare Si))", "what_changes": "the reaction", "here": "AsH₃(g) → AsH₂* + H*"}], "method": {"slab": "The slab has 7 atomic layers, and was built at the bulk's r²SCAN+rVV10 lattice constants. Its lowest two layers are held, as is the underside's ending of H. The top's reconstruction and cover were chosen, and weren't tested against others. For this record DFT relaxed all but the 64 held atoms of the slab's 144 (Si₁₁₁SbH₃₂), in a periodic cell of 15.37 by 15.37 Å at 90° (2.36 nm²) that is 25 Å high.", "dft": "Plane-wave PAW DFT in our DFT code, with a cutoff of 510 eV (around which the plane waves fade out), the single k-point (0.25, 0.25), Gaussian smearing of 0.02 eV and a dipole correction. Each gas is one molecule in a box, at the same cutoff. Structures were converged on r²SCAN+rVV10's own forces, to 0.03 eV/Å unless a doubt says otherwise, by our optimiser, in which a learned potential only chooses the next point. Each energy is then a single point with a search for lower electronic states, magnetic ones included. The values in HSE06-D3(BJ), rev-vdW-DF2 and RPBE are such single points on r²SCAN+rVV10's structures, and not those methods' own minima or saddles. RPBE has no dispersion term, so can put a state that dispersion binds, as it does a large adsorbed molecule, far too high.", "search": "Paths were searched with the potential PET-MAD (PET-MAD-S 1.6, learned from r²SCAN without spin), with D3(BJ) added. From 2 choices of reacting atoms it relaxed 223 poses with the bonds half made, tried to climb from 32 of them to saddles, and drove the bonds from 36 other starts, and found 30 paths, repeats included. Some of those tries were on this slab with its other bare atoms of group IV capped by H, since the potential can let them catch the fragments. A saddle from there was only a first guess on the bare slab. 4 of the lowest paths were then tried in DFT. The record gives one that runs downhill from the gas if there is one, and otherwise the lowest, preferring those without side reactions. Each saddle has a negative curvature in DFT, and was followed down on both sides. A lower path, or another reaction altogether, may exist. Any barrier between the gas and the path's start wasn't searched for in DFT.", "zero_point_terms": "They are harmonic, from the vibrations of 10 atoms at and around the reacting bonds, with all the others held. Each is for r²SCAN+rVV10's own states, and needn't suit a method whose value is between others.", "warnings": "The optimiser's points go through the program's interface for dynamics, which can warn of a trajectory's energy whenever the search jumps to an unrelated structure. A real change of electronic state at a given structure shows against its single point, and is then listed as a doubt."}, "known_errors": ["This sort of step missed our check against measurements. Against 3 measured activation energies of hydrides' and HCl's sticking on Si(001) and Ge(001), with zero-point terms added and the lowest of our mechanisms for each, r²SCAN+rVV10 was off by 0.33 eV on average (98% of their mean size), and too low in each. On the same structures the error was 0.26 eV (77%) in HSE06-D3(BJ), 0.21 eV (62%) in rev-vdW-DF2, 0.19 eV (57%) in RPBE. An apparent activation energy of sticking is only a rough measure of the saddle's energy from the gas.", "In 94 random steps of this kind, a second search with two to four times the tries found a path more than 0.1 eV lower, or one with no barrier, in 6, where barriers averaged 1.0 eV. Six slower ones hadn't ended, and neither search can find a mechanism that wasn't among its routes.", "On our structures, mostly of non-metals, VASP's single points repeated 133 of r²SCAN+rVV10's barriers to 0.008 eV on average (1% of their mean size), and 159 reaction energies to 0.012 eV (1%). A finer k-mesh moved such values by under 0.01 eV on average (under 1%), and by 0.17 eV at most.", "Energies are electronic ones, extrapolated to no smearing, with no zero-point, thermal or entropy terms and no spin–orbit coupling. They hold for this slab and coverage, and the slab's size wasn't varied for this case."], "doubts": ["Some of these results are doubtful; see the notes after them."], "reacting_bonds": {"site_and_mechanism": "AsH₂ goes to a surface Si atom and H to the other", "bonds_to_form": ["As145–Si12", "H146–Si11"], "bonds_to_break": ["As145–H146"]}, "outcome": "One saddle was found on the path.", "values": [{"quantity": "barrier", "definition": "The energy of the saddle less that of the path's start.", "eV": {"r²SCAN+rVV10": 0.69, "HSE06-D3(BJ)": 0.79, "rev-vdW-DF2": 0.66, "RPBE": 0.62}, "agreement": "The slab's 3 methods with dispersion span 0.13 eV, or 19% of r²SCAN+rVV10's value.", "zero_point_term_to_add_eV": {"r²SCAN+rVV10": -0.08}}, {"quantity": "saddle's energy from the gas", "definition": "The energy of the saddle less that of the reactants apart. It's negative where the saddle lies below the gas's level.", "eV": {"r²SCAN+rVV10": -0.32, "HSE06-D3(BJ)": -0.41, "rev-vdW-DF2": -0.19, "RPBE": 0.22}, "agreement": "The slab's 3 methods with dispersion agree on the sign, and span 0.22 eV, or 69% of r²SCAN+rVV10's value. RPBE, without dispersion, has the opposite sign to r²SCAN+rVV10.", "zero_point_term_to_add_eV": {"r²SCAN+rVV10": -0.01}}, {"quantity": "reverse barrier", "definition": "The energy of the saddle less that of the path's end.", "eV": {"r²SCAN+rVV10": 1.96, "HSE06-D3(BJ)": 1.91, "rev-vdW-DF2": 1.86, "RPBE": 1.84}, "agreement": "The slab's 3 methods with dispersion span 0.10 eV, or 5% of r²SCAN+rVV10's value.", "zero_point_term_to_add_eV": {"r²SCAN+rVV10": -0.08}}, {"quantity": "adsorption energy", "definition": "The energy of the path's start less that of the reactants apart. It's negative where the gas binds. In that state Si12–As145 formed already, though none of the step's bonds has parted. Only places near the reacting sites were searched.", "eV": {"r²SCAN+rVV10": -1.01, "HSE06-D3(BJ)": -1.2, "rev-vdW-DF2": -0.86, "RPBE": -0.4}, "agreement": "The slab's 3 methods with dispersion agree on the sign, and span 0.34 eV, or 34% of r²SCAN+rVV10's value. RPBE, without dispersion, has the same sign as r²SCAN+rVV10.", "zero_point_term_to_add_eV": {"r²SCAN+rVV10": 0.07}}, {"quantity": "reaction energy", "definition": "The energy of the path's end less that of the reactants apart. It's negative where the step releases energy. The product is the minimum in which this path ends, and may not be the lowest.", "eV": {"r²SCAN+rVV10": -2.28, "HSE06-D3(BJ)": -2.32, "rev-vdW-DF2": -2.06, "RPBE": -1.62}, "agreement": "The slab's 3 methods with dispersion agree on the sign, and span 0.26 eV, or 11% of r²SCAN+rVV10's value. RPBE, without dispersion, has the same sign as r²SCAN+rVV10.", "zero_point_term_to_add_eV": {"r²SCAN+rVV10": 0.07}}, {"quantity": "reaction energy to the lowest product found", "definition": "The same equation's energy, to the lowest product of a separate search over sites and conformers, which a learned potential proposed and DFT relaxed. No path to that product was calculated. This case's series take this value. Its route or site, before it relaxed: AsH₂ goes to a surface Si atom and H to the other. In it Si11 is bonded to Si27, As145, Si12 and Sb23; Si12 is bonded to H146, Si28, Si24 and Si11; As145 is bonded to H148, H147 and Si11; H146 is bonded to Si12.", "eV": {"r²SCAN+rVV10": -2.49, "HSE06-D3(BJ)": -2.59, "rev-vdW-DF2": -2.17, "RPBE": -1.83}, "agreement": "The slab's 3 methods with dispersion agree on the sign, and span 0.42 eV, or 17% of r²SCAN+rVV10's value. RPBE, without dispersion, has the same sign as r²SCAN+rVV10."}], "rate_constants": {"about": "log₁₀ of rates in s⁻¹ over one saddle at one site, by harmonic transition-state theory. Each takes its method's energies, and r²SCAN+rVV10's quantum vibrations of the atoms that the zero-point terms cover, with those under 50 cm⁻¹ raised to that. The spread is that of the methods with dispersion. It isn't the whole error, since tunnelling, other paths, anharmonic motion and the other atoms' entropy are left out. None is given where a barrier is too low for the theory, or from a molecule that the method binds by under 3kT. They haven't been checked against measurements, and aren't rates of growth or etching.", "tables": [{"of": "From the gas over the saddle. It's for a free site and an ideal gas at 1 Torr, and holds while adsorbed molecules mostly desorb again. None is given where they would mostly fill the site.", "rates": [{"celsius": 400, "log10_per_second": {"r²SCAN+rVV10": 4.4, "HSE06-D3(BJ)": null, "rev-vdW-DF2": 3.4, "RPBE": 0.3}}, {"celsius": 600, "log10_per_second": {"r²SCAN+rVV10": 4.0, "HSE06-D3(BJ)": 4.5, "rev-vdW-DF2": 3.2, "RPBE": 0.9}, "spread_in_decades": 1.3}, {"celsius": 800, "log10_per_second": {"r²SCAN+rVV10": 3.8, "HSE06-D3(BJ)": 4.2, "rev-vdW-DF2": 3.2, "RPBE": 1.2}, "spread_in_decades": 1.0}, {"celsius": 1000, "log10_per_second": {"r²SCAN+rVV10": 3.6, "HSE06-D3(BJ)": 4.0, "rev-vdW-DF2": 3.1, "RPBE": 1.5}, "spread_in_decades": 0.9}]}, {"of": "From the path's start over the saddle. The molecule can desorb instead, so this doesn't rank gases by how readily they react.", "rates": [{"celsius": 400, "log10_per_second": {"r²SCAN+rVV10": 8.1, "HSE06-D3(BJ)": 7.3, "rev-vdW-DF2": 8.3, "RPBE": 8.6}, "spread_in_decades": 1.0}, {"celsius": 600, "log10_per_second": {"r²SCAN+rVV10": 9.2, "HSE06-D3(BJ)": 8.6, "rev-vdW-DF2": 9.3, "RPBE": 9.6}, "spread_in_decades": 0.7}, {"celsius": 800, "log10_per_second": {"r²SCAN+rVV10": 9.9, "HSE06-D3(BJ)": 9.4, "rev-vdW-DF2": 10.0, "RPBE": 10.2}, "spread_in_decades": 0.6}, {"celsius": 1000, "log10_per_second": {"r²SCAN+rVV10": 10.4, "HSE06-D3(BJ)": 10.0, "rev-vdW-DF2": 10.5, "RPBE": 10.6}, "spread_in_decades": 0.5}]}, {"of": "Backwards from the path's end over the saddle.", "rates": [{"celsius": 400, "log10_per_second": {"r²SCAN+rVV10": -1.2, "HSE06-D3(BJ)": -0.8, "rev-vdW-DF2": -0.4, "RPBE": -0.3}, "spread_in_decades": 0.8}, {"celsius": 600, "log10_per_second": {"r²SCAN+rVV10": 2.1, "HSE06-D3(BJ)": 2.4, "rev-vdW-DF2": 2.7, "RPBE": 2.8}, "spread_in_decades": 0.6}, {"celsius": 800, "log10_per_second": {"r²SCAN+rVV10": 4.2, "HSE06-D3(BJ)": 4.4, "rev-vdW-DF2": 4.6, "RPBE": 4.7}, "spread_in_decades": 0.4}, {"celsius": 1000, "log10_per_second": {"r²SCAN+rVV10": 5.6, "HSE06-D3(BJ)": 5.8, "rev-vdW-DF2": 6.0, "RPBE": 6.1}, "spread_in_decades": 0.4}]}]}, "notes": ["HSE06-D3(BJ)'s values are less sure, since the program warned of the surface before the step, the path's start, the saddle and the path's end (dispersion reference change, gap may close).", "rev-vdW-DF2's values are less sure, since the program warned of the saddle (unconfirmed state).", "RPBE's values are less sure, since the program warned of the saddle (unconfirmed state)."], "states": {"about": "All of these are r²SCAN+rVV10's, unless a key names another method. An atom's number is its place in the cell, and a bonded neighbour is any atom within about 1.3 times the sum of the covalent radii, which at a saddle can be a mere contact. Energies count from the surface before the step, with any arriving gas far away. An imaginary wavenumber is from DFT's curvature along a direction that the optimiser's model gave, so its size is a lower limit. Stiff vibrations are the harmonic ones above 1300 cm⁻¹, of the atoms around the reacting bonds alone. Bader's charges are left out where their basins were doubtful, and on a slab with covalent bonds between like atoms, where their signs can mislead. Löwdin's are on another scale, and are too positive by the electrons that their orbitals miss, as their mean shows. Atoms' moments are Hirshfeld's. A slab's gap and edges are those of the whole thin slab at its k-points, surface states and underside included, so they aren't the material's own. Those points omit Γ, so they can overstate even the slab's gap, and serve only to compare states. Where a molecule has no bound empty level, its LUMO is a state of its box. The dipole is the whole cell's, and is positive where its positive end is on top.", "in_order": [{"state": "the surface before the step", "is": "a minimum", "bonded_neighbours_Å": {"Si11": "Si12 2.37, Si27 2.41, Sb23 2.64", "Si12": "Si28 2.31, Si24 2.33, Si11 2.37"}, "loewdin_charges_e": {"Si11": -0.12, "Si12": 0.15, "mean of all atoms": 0.04}, "moments_muB": {"cell": 1.0, "Si12": 0.24, "Si7": 0.13}, "gap_eV": {"r²SCAN+rVV10": 0.2, "HSE06-D3(BJ)": 0.33}, "band_edges_from_the_vacuum_eV": {"r²SCAN+rVV10": {"highest_filled": -4.92, "lowest_empty": -4.73}, "HSE06-D3(BJ)": {"highest_filled": -4.87, "lowest_empty": -4.54}}, "dipole_e_Å": -0.36}, {"state": "the arriving gas", "is": "a molecule of AsH₃", "lengths_Å": {"As145–H146": 1.52}, "stiff_vibrations_per_cm": [2189, 2204, 2204], "bonded_neighbours_Å": {"As145": "H148 1.52, H147 1.52, H146 1.52", "H146": "As145 1.52"}, "loewdin_charges_e": {"As145": 0.09, "H146": 0.03, "mean of all atoms": 0.04}, "homo_lumo_gap_eV": {"r²SCAN+rVV10": 6.79, "HSE06-D3(BJ)": 6.85}}, {"state": "the path's start", "is": "a minimum", "energy_eV": -1.01, "lengths_Å": {"As145–Si12": 2.42, "H146–Si11": 4.37, "As145–H146": 1.5}, "stiff_vibrations_per_cm": [1922, 2259, 2280], "bonded_neighbours_Å": {"Si11": "Si27 2.42, Si12 2.45, Sb23 2.65", "Si12": "Si28 2.35, Si24 2.37, Si11 2.45, As145 2.42", "As145": "H148 1.50, H146 1.50, H147 1.53, Si12 2.42", "H146": "As145 1.50"}, "loewdin_charges_e": {"Si11": -0.16, "Si12": 0.1, "As145": 0.43, "H146": 0.07, "mean of all atoms": 0.04}, "moments_muB": {"cell": -1.0, "Si10": -0.15, "Si5": -0.13, "Si13": -0.12, "Si2": -0.12}, "gap_eV": {"r²SCAN+rVV10": 0.14, "HSE06-D3(BJ)": 0.24}, "dipole_e_Å": 0.13}, {"state": "the saddle", "is": "a saddle", "energy_eV": -0.32, "lengths_Å": {"As145–Si12": 2.4, "H146–Si11": 2.06, "As145–H146": 1.67}, "angles_deg": {"H146–As145–Si12": 85, "As145–H146–Si11": 115}, "imaginary_wavenumber_per_cm": 869, "stiff_vibrations_per_cm": [1374, 2137, 2247], "bonded_neighbours_Å": {"Si11": "Si27 2.38, Si12 2.43, Sb23 2.61", "Si12": "Si28 2.34, Si24 2.35, Si11 2.43, As145 2.40", "As145": "H148 1.50, H147 1.51, H146 1.67, Si12 2.40", "H146": "As145 1.67"}, "loewdin_charges_e": {"Si11": -0.14, "Si12": 0.08, "As145": 0.29, "H146": 0.06, "mean of all atoms": 0.04}, "moments_muB": {"cell": 1.0, "Si7": 0.15}, "gap_eV": {"r²SCAN+rVV10": 0.11, "HSE06-D3(BJ)": 0.14}, "dipole_e_Å": 0.08}, {"state": "the path's end", "is": "a minimum", "energy_eV": -2.28, "lengths_Å": {"As145–Si12": 2.38, "H146–Si11": 1.49, "As145–H146": 3.89}, "stiff_vibrations_per_cm": [2109, 2146, 2175], "bonded_neighbours_Å": {"Si11": "H146 1.49, Si27 2.35, Si12 2.40, Sb23 2.59", "Si12": "Si28 2.36, Si24 2.37, Si11 2.40, As145 2.38", "As145": "H148 1.52, H147 1.53, Si12 2.38", "H146": "Si11 1.49"}, "loewdin_charges_e": {"Si11": 0.18, "Si12": 0.11, "As145": 0.04, "H146": -0.03, "mean of all atoms": 0.04}, "moments_muB": {"cell": 1.0, "Si7": 0.11}, "gap_eV": {"r²SCAN+rVV10": 0.11, "HSE06-D3(BJ)": 0.16}, "dipole_e_Å": -0.26}]}, "structures": {"about": "Positions in Å of the reacting groups and the atoms that hold them, with the vacuum along +z. The slab is periodic in its plane, so two bonded atoms may be printed a cell apart. The minima and saddles are r²SCAN+rVV10's.", "the path's start": "Si11 8.42 7.88 15.51; Si12 10.76 7.73 14.78; Sb23 7.75 5.88 13.91; Si24 11.43 5.69 13.76; Si27 7.84 9.51 13.82; Si28 11.44 9.72 13.73; As145 12.14 7.73 16.76; H146 11.96 6.63 17.76; H147 13.64 7.68 16.47; H148 12.03 8.95 17.63", "the saddle": "Si11 8.49 7.88 15.34; Si12 10.85 7.71 14.79; Sb23 7.74 5.84 13.90; Si24 11.44 5.67 13.79; Si27 7.80 9.56 13.79; Si28 11.45 9.72 13.77; As145 11.04 7.62 17.18; H146 9.37 7.50 17.16; H147 12.11 6.85 17.92; H148 11.27 9.02 17.68", "the path's end": "Si11 8.59 7.88 15.12; Si12 10.97 7.72 14.99; Sb23 7.73 5.78 13.88; Si24 11.43 5.72 13.80; Si27 7.81 9.62 13.75; Si28 11.44 9.68 13.78; As145 11.83 7.56 17.21; H146 8.01 7.84 16.50; H147 13.26 7.58 16.68; H148 11.81 9.08 17.36"}, "notes_on_the_results": {"doubts": ["The program warned of the lowest product in HSE06-D3(BJ) (dispersion reference change).", "The program warned of the electronic state or energy of the path's start (unconfirmed state)."]}, "run_times": ["relaxations with the learned potential PET-MAD and D3(BJ) (144 atoms): 49 s on 8 vCPUs (Intel Xeon).", "r²SCAN+rVV10 relaxation in our DFT code, with the learned potential PET-MAD choosing the steps, 12 runs (144 to 148 atoms): 283 to 2,389 s each on 16 vCPUs (AMD EPYC, Intel Xeon, Intel Xeon 6975P-C).", "r²SCAN+rVV10 single point in our DFT code, with a search for lower electronic states, 15 runs (144 to 148 atoms): 194 to 1,281 s each on 16 vCPUs (AMD EPYC, Intel Xeon).", "search for the step's paths with the learned potential PET-MAD and D3(BJ), 2 runs (148 to 162 atoms): 1,787 to 8,582 s each on 16 vCPUs (AMD EPYC).", "r²SCAN+rVV10 relaxation of a molecule in our DFT code, with the learned potential PET-MAD choosing the steps (4 atoms): 14 s on 8 vCPUs (AMD EPYC).", "r²SCAN+rVV10 single point of a molecule in our DFT code, with a search for lower electronic states (4 atoms): 15 s on 8 vCPUs (AMD EPYC).", "r²SCAN+rVV10 search for saddles and their ends in our DFT code, with the learned potential PET-MAD choosing the steps (148 atoms): 3,729 s on 16 vCPUs (AMD EPYC).", "rev-vdW-DF2 single point of a molecule in our DFT code, with a search for lower electronic states (4 atoms): 11 s on 8 vCPUs (AMD EPYC).", "RPBE single point of a molecule in our DFT code, with a search for lower electronic states (4 atoms): 7 s on 8 vCPUs (AMD EPYC).", "HSE06-D3(BJ) single point of a molecule in our DFT code, with a search for lower electronic states (4 atoms): 12 s on 8 vCPUs (AMD EPYC).", "rev-vdW-DF2 single point in our DFT code, with a search for lower electronic states, 2 runs (144 to 148 atoms): 105 to 187 s each on 16 vCPUs (AMD EPYC).", "RPBE single point in our DFT code, with a search for lower electronic states, 2 runs (144 to 148 atoms): 153 to 159 s each on 16 vCPUs (AMD EPYC, Intel Xeon).", "HSE06-D3(BJ) single point in our DFT code, with a search for lower electronic states (144 atoms): 25 s on one H200.", "rev-vdW-DF2 single points on 3 structures in our DFT code, with a search for lower electronic states (148 atoms): 1,085 s on 16 vCPUs (Intel Xeon).", "RPBE single points on 3 structures in our DFT code, with a search for lower electronic states (148 atoms): 606 s on 16 vCPUs (AMD EPYC).", "HSE06-D3(BJ) single points on 3 structures in our DFT code, with a search for lower electronic states (148 atoms): 83 s on one H200.", "r²SCAN+rVV10 force constants by finite differences in our DFT code, 4 runs (144 to 148 atoms): 1,230 to 2,382 s each on 16 vCPUs (AMD EPYC).", "r²SCAN+rVV10 force constants by finite differences in our DFT code (4 atoms): 38 s on 8 vCPUs (AMD EPYC).", "search for the lowest product with the learned potential PET-MAD and D3(BJ) (148 atoms): 320 s on 16 vCPUs (Intel Xeon).", "HSE06-D3(BJ) single point in our DFT code, with a search for lower electronic states (148 atoms): 613 s on 16 vCPUs (AMD EPYC)."]}